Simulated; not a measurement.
{"formula": "Pd12Sn3Ge", "space_group": "P4/mmm", "property": "optical response and colour of a metal", "method": {"name": "r²SCAN", "program": "dft", "known_error": "In our tests on 21 metals, its reflectance near 633 nm missed the measured one by 4 percentage points in the median, but by 19 to 28 in copper, TiN and AuAl₂, and in an earlier test by 38 in VN."}, "notes": ["The spectrum is that of independent particles, without local fields or spin–orbit coupling. The free electrons' damping isn't calculated, but taken as 0.1 eV. The transitions between bands are smeared by 0.1 eV, and their lifetimes, which would smooth peaks and dips, are left out.", "A reflectance is a flat surface's at normal incidence, and the colour is that of its mirror reflection in daylight. They and ε are means over polarisations. The film is free-standing and has that mean ε, and the sunlight is AM1.5G. The sphere is far smaller than the wavelength, and a value for a range is a mean over photon energy.", "The lowest plasmon is taken as the first energy at which ε₁ rises through zero with an ε₂ under 2, or under 5 if that zero is sharp."], "values": {"unscreened_plasma_energy_of_free_electrons_eV": 1.87, "least_unscreened_plasma_energy_over_polarisations_eV": 1.8, "polarisation_of_plasmon_and_onset": "none, as they are those of the mean ε", "lowest_plasmon_eV": null, "interband_onset_eV": null, "reflectance_percent": {"450 nm": 64, "550 nm": 68, "633 nm": 69, "650 nm": 68}, "permittivity_at_633_nm": {"ε1": -12, "ε2": 39}, "interband_ε2": {"0.5 eV": 41, "0.75 eV": 45, "1 eV": 41, "1.25 eV": 58, "1.5 eV": 54, "2 eV": 37, "3 eV": 13, "5 eV": 5.9}, "plasmonic_quality_−ε1/ε2_at_633_nm": 0.29, "colour_CIELAB": {"L*": 86, "a*": 0, "b*": 3, "C*": 3}, "sunlight_absorbed_by_an_opaque_piece_percent": 35, "daylight_through_a_10_nm_film_percent": 14, "width_of_hyperbolic_range_eV": 0.0, "absorption_of_a_small_sphere_in_water_um2_per_um3": {"400 to 700 nm": 12, "700 to 1350 nm": 2.4}, "mean_interband_ε2_from_800_to_2500_nm": 48}, "structure": {"cell": {"a": 3.98, "c": 15.867}, "sites": [["Pd", "1a", 0, 0, 0], ["Pd", "1b", 0, 0, 0.5], ["Pd", "2g", 0, 0, 0.254], ["Pd", "4i", 0, 0.5, 0.1268], ["Pd", "4i", 0, 0.5, 0.381], ["Sn", "1c", 0.5, 0.5, 0], ["Sn", "2h", 0.5, 0.5, 0.2535], ["Ge", "1d", 0.5, 0.5, 0.5]], "relaxed_in": "r²SCAN", "starting_structure": "a calculated one from the Alexandria database"}, "ground_state": {"method": "r²SCAN", "program": "dft", "energy_above_hull_meV_per_atom": 25, "magnetic_order": "none"}, "notes_on_the_results": {"notes": ["The free electrons' plasma energy is 1.87 eV (1.9 across c and 1.8 along c). The mean ε₁ first rises through zero at 0.19 eV, but with an ε₂ of 87 that is too damped to count as a plasmon. The mean ε has no plasmon up to 24 eV.", "Up to 8 eV, the mean ε₂ of the transitions between bands has a local peak of 60 at 1.4 eV. It is already over 1 at 0.3 eV, the lowest energy that is looked at, so no onset is given.", "The absorption of a small sphere of it in water has no strong, clear peak between 0.5 and 5 eV, but rises to 72 μm² per μm³ by 5 eV. The sphere's plasmon needs ε₁ near −3.5 and a small ε₂."]}, "run_times": {"this_property": ["r²SCAN single point with independent-particle optics (16 atoms, 256 k-points, 128-point k-mesh for the optics, 274 bands, k·p interpolation between the k-points): 4.5 min on 4 vCPUs (Intel Xeon)."]}}